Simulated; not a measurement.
{"formula": "AgZn2GaO4", "space_group": "I-42m", "property": "point defect", "of": {"defect": "F on O's site"}, "method": {"name": "HSE06 supercell at one k-point, with the atoms held where r²SCAN left them after a search in PBEsol, and corrected for its size", "program": "VASP 6.6.1, with our DFT code for the band gap and the permittivities, and pydefect 0.10.1 for the correction"}, "notes": ["Charges from +1 to −1 were calculated, in a supercell of 64 atoms whose images lie 9.7 Å apart. There, at one mean-value k-point, away from Γ, VASP relaxed eleven defect structures with PBEsol, and then, with r²SCAN, the best at each charge that the defect held. A relaxation stops, often at its first step in the second functional, once it is predicted to gain under 4 meV more in the first or 8 meV in the second, and that gain is counted. One that runs out of steps may have up to 50 meV left. The size correction (after Kumagai and Oba) uses a static permittivity of 9.4 to 10.9 by axis.", "Only the nearest neighbours are listed, so longer bonds may be left out.", "A shallow level's depth isn't the hybrid's own, since the model takes its mass and permittivity from the study in r²SCAN.", "The remaining notes are on the crystal's structure and ground state.", "r²SCAN puts Cu's and Ag's filled d levels too high, so such a compound's gap is typically 0.8 to 1.5 eV too narrow, and can close."], "caution": "Some of these results are doubtful; see the notes after them.", "structure": {"cell": {"a": 4.84, "c": 8.588}, "sites": [["Ag", "2a", 0, 0, 0], ["Zn", "4d", 0, 0.5, 0.25], ["Ga", "2b", 0, 0, 0.5], ["O", "8i", 0.2091, 0.2091, 0.3637]], "relaxed_in": "r²SCAN", "starting_structure": "a calculated one from the Alexandria database"}, "values": {"host_band_gap_eV": 1.65, "stable_charges": [1, 0], "transition_levels": [{"charges": "+1/0", "above_valence_band_eV": 1.62, "below_conduction_band_eV": 0.03, "kind": "shallow donor"}]}, "ground_state": {"method": "r²SCAN", "program": "our DFT code", "energy_above_hull_meV_per_atom": 79, "magnetic_order": "none"}, "notes_on_the_results": {"notes": ["VASP then ran HSE06 on two of the defect's structures and on the perfect cell, with the atoms held. Those are the states that were stable in r²SCAN or might become so, and the hybrid hasn't tested any other charge. The valence-band top is the perfect cell's highest level, moved by r²SCAN's step from its k-point to the true top, and the gap of 1.6 eV is HSE06's by our DFT code.", "As the Fermi level rises through the gap, the defect's charge goes from +1 to 0. (+1/0) is shallow: no deeper state of its electron was found, and a hydrogen-like model with a calculated band mass of 0.19 free-electron masses binds it by roughly 0.027 eV. No negative state was found to be stable in the gap.", "Counting from the valence-band top, the study from r²SCAN's energies, in the same gap, has (+1/0) shallow, about 0.027 eV from the conduction-band bottom by a hydrogen-like model.", "At a charge of +1, it has 1 Ga at 1.93 Å, 2 Zn at 2.25 Å and 1 Ag at 2.55 Å, where O had 1 Ga at 1.85 Å, 2 Zn at 1.99 Å and 1 Ag at 2.31 Å.", "In HSE06 some of the charge is in a band at a charge of 0, so that state is left out.", "At a charge of −1 the extra electrons spread widely from each of the search's usual starting structures that settled in PBEsol, whose conduction band lies too low. So four distorted starting structures were relaxed again at a k-point where that band lies 1.03 eV higher. The lowest structure that kept those electrons localised was relaxed in r²SCAN at the usual k-point, and kept them there too.", "These further numbers aren't settled. A state at a charge of 0 isn't counted, since some of the charge is in a band. If it is counted, then by HSE06's own states, at +1 and 0, (+1/0) lies 0.54 eV inside the conduction band. The energy of so spread an electron depends on the cell. At its one k-point, the perfect crystal's lowest empty level lies 0.93 eV above the conduction-band bottom, and the electron gains up to 0.16 eV by exchange with itself."], "on_the_method": {"known_error": "Twenty donors' levels were 0.13 eV from measured ones on average, but the eight deeper than 0.1 eV were 0.3 off and the worst 1.2."}}, "run_times": {"this_property": ["Our DFT code, r²SCAN single point (8 atoms, 5×5×5 k-mesh): 4 s on 4 vCPUs (AMD EPYC 9R45).", "Our DFT code, HSE06 single point (8 atoms, 6×6×6 k-mesh): 22 s on 16 vCPUs (AMD EPYC).", "Our DFT code, r²SCAN single point with band energies (8 atoms, 6×6×6 k-mesh, bands at 4 k-points): 7 s on 4 vCPUs (AMD EPYC).", "Our DFT code, r²SCAN DFPT Γ-point phonons, permittivity and Born charges with their ground state (8 atoms, 432 k-points, 12×12×12 k-mesh for the density and further k-points of its own for the field's response): 2.1 min on 16 vCPUs (AMD EPYC).", "pydefect, finite-size charge corrections, 12 runs: 2 s each on 4 vCPUs, summing to 24 s.", "Its runs, timed or not, include those on the perfect crystal, and the semilocal search for the defect's structures."]}}